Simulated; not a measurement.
{"formula": "BaSrMgTeO6", "space_group": "F-43m", "property": "Seebeck coefficient against doping and temperature", "of": {"carriers": "electrons"}, "method": {"name": "Boltzmann equation at a constant relaxation time, on HSE06's bands with spin–orbit coupling, as our own script fitted them to its levels and r²SCAN's", "program": "The DFT code and BoltzTraP2 26.3.1", "known_error": "In our only tests with gaps over 1 eV in r²SCAN, on three oxides and TiCoSb, whose gaps reach 2.2 eV, it fell short of all 14 measured coefficients, typically by a third."}, "notes": ["BoltzTraP2 interpolated the bands from 66 k-points that symmetry leaves distinct, and misses further points near the edges by about 1 meV.", "Each mass is that of one parabolic band with as many electrons and the same conductivity or Seebeck coefficient.", "While one sign of carrier conducts, the coefficient depends on how the relaxation time changes with energy, and not on its length. The second set of values has scattering in proportion to the density of states, which in doped crystals missed measurements by more, nearly always falling short, and sometimes had the wrong sign.", "The highest power factor is sought among the dopings of 10¹⁷ to 10²¹ per cm³ that give the coefficient the carriers' own sign, and leave the Fermi level within 0.5 eV of the gap.", "Doping only moves the Fermi level in the static crystal's bands, which is crude at 10²¹ per cm³. Phonon drag and polarons are left out, and whether the crystal can be so doped or so heated isn't calculated.", "The remaining notes are on the crystal's structure and ground state.", "The gap in r²SCAN is typically 20 to 30% too narrow, by our tests."], "caution": "Some of these results are doubtful; see the notes after them.", "structure": {"cell": {"a": 8.035}, "sites": [["Ba", "4a", 0, 0, 0], ["Sr", "4b", 0.5, 0.5, 0.5], ["Mg", "4c", 0.25, 0.25, 0.25], ["Te", "4d", 0.75, 0.75, 0.75], ["O", "24g", 0.5102, 0.25, 0.25]], "relaxed_in": "r²SCAN", "starting_structure": "a calculated one from the Materials Project"}, "values": {"net_doping_per_cm3": [1e+18, 1e+19, 1e+20, 1e+21], "seebeck_coefficient_microvolt_per_K": {"300 K": [-366, -179, -52, null], "600 K": [-456, -262, -99, null], "900 K": [-510, -314, -137, null]}, "seebeck_coefficient_with_scattering_by_density_of_states_microvolt_per_K": {"300 K": [-316, -138, -31, null], "600 K": [-406, -215, -64, null], "900 K": [-458, -264, -94, null]}, "conductivity_over_relaxation_time_1e18_per_ohm_m_s": {"300 K": [0.075, 0.74, 6.9, null], "600 K": [0.072, 0.72, 6.8, null], "900 K": [0.07, 0.69, 6.6, null]}, "fermi_level_above_the_conduction_band_bottom_eV": {"300 K": [-0.04, 0.03, 0.2, null], "600 K": [-0.14, -0.02, 0.19, null], "900 K": [-0.27, -0.08, 0.17, null]}, "conductivity_mass_in_electron_masses": {"300 K": [0.38, 0.38, 0.41, null], "600 K": [0.39, 0.39, 0.42, null], "900 K": [0.4, 0.41, 0.43, null]}, "seebeck_mass_in_electron_masses": {"300 K": [0.37, 0.37, 0.38, null], "600 K": [0.37, 0.37, 0.38, null], "900 K": [0.38, 0.38, 0.39, null]}, "highest_power_factor_over_relaxation_time_1e10_W_per_m_K2_s": {"300 K": 2.5, "600 K": 6.9, "900 K": 12}, "doping_at_that_power_factor_per_cm3": {"300 K": 2e+19, "600 K": 5e+19, "900 K": 1e+20}, "seebeck_coefficient_at_that_power_factor_microvolt_per_K": {"300 K": -131, "600 K": -136, "900 K": -134}, "gap_of_these_bands_eV": 4.18}, "ground_state": {"method": "r²SCAN", "program": "dft", "energy_above_hull_meV_per_atom": 11, "magnetic_order": "none"}, "notes_on_the_results": {"notes": ["The bands are r²SCAN's, corrected by a fit to HSE06's own levels at 52 k-points. Near the edges the fit misses a point that is left out of it by about 1 meV, on average.", "The bands have a gap of 4.18 eV, against a gap of 3.14 eV in r²SCAN with spin–orbit coupling.", "Within 0.3 eV of their bottom, the conduction bands have minima at Γ (one valley).", "A null Seebeck coefficient at one doping is where the Fermi level would lie over 0.5 eV beyond the gap, which wasn't calculated."]}, "run_times": {"this_property": ["r²SCAN+SOC single point with band energies, 3 runs (10 atoms, 4×4×4 k-mesh): from 14 s (bands at 4 k-points) to 30 s (bands at 20 k-points) on 4 vCPUs (Intel Xeon), summing to 70 s.", "r²SCAN+SOC single point with band energies (10 atoms, 4×4×4 k-mesh, bands at 64 k-points): 8 s on 16 vCPUs (AMD EPYC).", "Gaussian-process model of a hybrid's correction to the bands, 3 runs: 1 to 2 s each on 4 vCPUs (AMD EPYC), summing to 5 s.", "HSE06+SOC single point with band energies, 2 runs (10 atoms, 3×3×3 k-mesh, light settings): 85 s (bands at 20 k-points) and 2.2 min (bands at 28 k-points) on 16 vCPUs (Intel Xeon).", "BoltzTraP2, band interpolation and Boltzmann transport (10 atoms, 16 bands, 66 irreducible k-points): 8 s on 4 vCPUs (AMD EPYC).", "BoltzTraP2, band interpolation and search for valleys (10 atoms, 16 bands, 66 irreducible k-points): 3 s on 4 vCPUs (AMD EPYC).", "Together these used 65 vCPU-minutes."]}}